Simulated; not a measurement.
{"formula": "Sc2(SeO3)3", "space_group": "P6_3/m", "property": "point defect", "of": {"defect": "O vacancy", "site": ["O", "12i", 0.1678, 0.7489, 0.5783]}, "method": {"name": "r²SCAN supercell at one k-point, searched from several starting structures in PBEsol, corrected for its size, and set against HSE06's band edges", "program": "VASP 6.6.1, with our DFT code for the band edges and the permittivity, and pydefect 0.10.1 for the correction", "known_error": "Seven anion vacancies' levels were 0.6 eV from measured ones on average; formation energies were 0.5 eV off for Schottky and Frenkel pairs, nearly all in halides, and a like calculation of neutral oxygen vacancies was 0.8 eV off."}, "notes": ["Charges from +2 to 0 were calculated, in a supercell of 84 atoms whose images lie 11.2 Å apart. There, at one mean-value k-point, away from Γ, VASP relaxed nine defect structures with PBEsol, and then, with r²SCAN, the best at each charge that the defect held. A relaxation stops, often at its first step in the second functional, once it is predicted to gain under 4 meV more in the first or 8 meV in the second, and that gain is counted. One that runs out of steps may have up to 50 meV left. The size correction (after Kumagai and Oba) uses a static permittivity of 7.5 to 9.1 by axis. Of two sites it is on the one that is lowest at a charge of +2, by 0.69 eV in PBEsol. Its other charges were started only there, and on another site its levels may differ.", "The remaining notes are on the crystal's structure and ground state.", "The gap in r²SCAN is typically 20 to 30% too narrow, by our tests."], "caution": "Some of these results are doubtful; see the notes after them.", "structure": {"cell": {"a": 8.187, "c": 7.671}, "sites": [["Sc", "4f", "1/3", "2/3", 0.0449], ["Se", "6h", 0.3018, 0.0319, 0.25], ["O", "6h", 0.1275, 0.509, 0.25], ["O", "12i", 0.1678, 0.7489, 0.5783]], "relaxed_in": "r²SCAN", "starting_structure": "a measured one from the Crystallography Open Database"}, "values": {"host_band_gap_eV": 5.71, "stable_charges": [2, 1, 0], "further_charges_may_be_stable": true, "transition_levels": [{"charges": "+2/+1", "above_valence_band_eV": 1.61, "below_conduction_band_eV": 4.1}, {"charges": "+1/0", "above_valence_band_eV": 2.34, "below_conduction_band_eV": 3.37}], "formation_energy_with_fermi_level_at_valence_band_top_eV": {"+2": -2.37, "+1": -0.76, "0": 1.58}, "formation_energy_with_fermi_level_in_mid_gap_eV": 1.58, "growth_for_these_energies": {"favours_the_defect": "most", "chemical_potentials_from_elements_at_0_K_eV": {"O": -1.28}, "in_equilibrium_with": ["elemental Se", "solid Sc₂O₂(SeO₃) from OQMD"]}, "opposite_growth": {"chemical_potentials_from_elements_at_0_K_eV": {"O": -1.1}, "in_equilibrium_with": ["O₂ gas at 1000 K and 1 bar"], "adds_to_formation_energy_eV": 0.18}, "unpaired_electrons": {"+2": 0, "+1": 1, "0": 0}, "capture_of_a_carrier": {"charge_before": 1, "captures": "electron", "zero_phonon_line_eV": 3.37, "relaxation_energy_eV": 1.07, "mean_phonon_energy_meV": 73, "huang_rhys_factor": 14.7, "classical_barrier_to_nonradiative_capture_eV": 1.24, "emission_peak_if_radiative_eV": 2.3, "emission_width_at_300_K_eV": 0.7}}, "ground_state": {"method": "r²SCAN", "program": "our DFT code", "energy_above_hull_meV_per_atom": 0, "magnetic_order": "none"}, "notes_on_the_results": {"notes": ["Aligned by the mean electrostatic potential, HSE06's valence-band top lies 0.63 eV below r²SCAN's, and its conduction-band bottom 0.58 eV above r²SCAN's, whose gap is 4.50 eV with the supercell's settings. Unless it is said below, a deep level stays put while those edges move, so its depth changes by that edge's shift.", "At a charge of +2, one Se atom nearby moves 1.1 Å away from the site, and then has 3 O at 1.65 to 1.91 Å. At a charge of +1, with one unpaired electron and 94% of the atoms' spin on one Se and two O, its nearest Se (at first 1.68 Å away) moves about 0.4 Å inwards, and its nearest Sc (at first 2.02 Å away) moves about 0.3 Å outwards. At a charge of 0, its nearest Se (at first 1.68 Å away) moves about 0.55 Å inwards, and its nearest Sc (at first 2.02 Å away) moves about 0.05 Å outwards.", "At a charge of +1 the defect can capture an electron from the conduction-band bottom, which frees 3.37 eV. The atoms then move, by 3.6 amu^½ Å in mass-weighted distance, and give 1.07 eV to phonons, so the emission peaks at 2.30 eV. Of that relaxation, 0.32 eV is the correction for the cell's size, mostly for the ions' polarisation beyond it. The motion and its forces are only those within the cell. By the forces that set off that motion, the phonons' mean energy is 73 meV, and so the Huang–Rhys factor is 15. That makes the band 0.66 eV wide at half its height in the cold, and 0.70 eV at 300 K. The two states' parabolas cross 1.2 eV up, which is the classical barrier to capture without light. Any error in HSE06's gap passes into these energies. Stiff modes rule the phonons' mean energy, so the Huang–Rhys factor is a lower bound. The electron is taken from its band's edge, though by this method it first traps itself in this crystal, by 0.52 eV, which would lower the zero-phonon line by as much. In our tests in GaN, this method's emission peaks were 0.15 to 0.9 eV too low.", "No run was made at a negative charge, since the search stops where PBEsol shows no level of the defect's own for more electrons, so such a state isn't ruled out.", "O₂ is taken as no richer than at 1000 K and 1 bar, and all else is at 0 K. With the Fermi level less than 1.19 eV above the valence-band top its energy is below zero, so it would form until it had pushed the Fermi level back.", "Only the nearest neighbours are listed, so longer bonds may be left out. HSE06 often makes so wide a gap too narrow, by a few tenths of an eV or, in the widest, by over 2 eV, so levels may lie further from one edge or both than is given, and one just inside the true gap may be missed. The edges' error also passes into the formation energies of charged states, and of those with a shallow or localised carrier."]}, "run_times": {"this_property": ["Our DFT code, r²SCAN single point (28 atoms, 3×3×3 k-mesh): 9 s on 4 vCPUs (Intel Xeon 6975P-C).", "Our DFT code, HSE06 single point with band energies (28 atoms, 3×3×3 k-mesh, bands at 1 k-point): 2.0 min on 16 vCPUs (Intel Xeon).", "Our DFT code, r²SCAN single point with band energies (28 atoms, 4×4×4 k-mesh, bands at 4 k-points): 30 s on 4 vCPUs (Intel Xeon).", "Our DFT code, r²SCAN DFPT Γ-point phonons, permittivity and Born charges with their ground state (28 atoms, 3×3×3 k-mesh, further k-points of its own for the field's response): 78 s on 16 vCPUs (AMD EPYC).", "pydefect, finite-size charge corrections, 8 runs: 2 to 3 s each on 4 vCPUs, summing to 17 s.", "Its runs, timed or not, include those on the perfect crystal, and any on an element, but not those behind its hull of competing phases."]}}